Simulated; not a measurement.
{"formula": "Na2InCrS4", "space_group": "P2/m", "property": "relaxed structure and formation energy", "method": {"name": "r²SCAN", "program": "dft", "known_error": "On compounds other than oxides and halides in our tests, it missed measured formation enthalpies by 0.06 eV per atom and volumes by 1.6% on average. Its competing phases and elements may have used any of our builds. Put on one zero, their energies agreed within 0.13 meV per atom in nine of ten, but about one magnetic run in fifty ended in another state."}, "notes": ["A learned potential took the relaxation's first steps, and DFT finished it. No distortion of lower symmetry was looked for, except any that an order of spins or orbitals brings, so the crystal may be unstable against one.", "The hull is built from a list of measured and predicted phases of these elements, in the same method. Most of those were relaxed by a learned potential and then loosely by DFT, which in a few left the potential's cell as it was.", "In our tests the cohesive energies of 22 transition metals missed by 0.4 eV per atom on average, and a compound carries its elements' errors in proportion.", "A label such as Na1 counts that element's sites, in the structure's order.", "Our list of phases has no other structure of this formula, so none was compared.", "Its gap is called direct or indirect in the zone of the magnetic cell, which is twice as large as the crystal's primitive cell and folds its bands.", "r²SCAN can choose the wrong magnetic order, or give one to a crystal that really has none."], "caution": "Some of these results are doubtful; see the notes after them.", "structure": {"cell": {"a": 6.437, "b": 3.703, "c": 6.885, "beta": 108.18}, "sites": [["Na", "1a", 0, 0, 0], ["Na", "1e", 0.5, 0.5, 0], ["In", "1f", 0, 0.5, 0.5], ["Cr", "1g", 0.5, 0, 0.5], ["S", "2m", 0.255, 0, 0.7146], ["S", "2n", 0.2811, 0.5, 0.2946]], "relaxed_in": "r²SCAN", "before_relaxation": {"source": "a calculated one from the Alexandria database", "space_group": "P2/m", "cell": {"a": 6.478, "b": 3.723, "c": 6.934, "beta": 108.15}, "sites": [["Na", "1a", 0, 0, 0], ["Na", "1e", 0.5, 0.5, 0], ["In", "1f", 0, 0.5, 0.5], ["Cr", "1g", 0.5, 0, 0.5], ["S", "2m", 0.2571, 0, 0.7131], ["S", "2n", 0.2843, 0.5, 0.2973]]}}, "values": {"formation_energy_eV_per_atom": -1.162, "energy_above_hull_meV_per_atom": 26, "cohesive_energy_eV_per_atom": 3.64, "band_gap_eV": 1.75, "gap_is_direct": false, "least_direct_gap_eV": 1.99, "density_g_per_cm3": 3.63, "volume_Å3_per_atom": 19.49, "magnetic_order": "antiferromagnetic", "kind_of_order_is_decided_in_this_method": true, "net_moment_μB_per_formula_unit": 0.0, "dimensions_of_bonding": 3, "is_polar": false, "nearest_neighbours_Å": {"Cr–S": 2.47, "In–S": 2.61, "Na–S": 2.8}, "neighbours": {"Na1": "6 S (4 at 2.92 and 2 at 2.93 Å) [NaS₆ octahedron, angles 79 to 101°]", "Na2": "6 S (4 at 2.80 and 2 at 2.81 Å) [NaS₆ octahedron, angles 78 to 102°]", "In": "6 S (4 at 2.61 and 2 at 2.62 Å) [InS₆ octahedron, angles 84 to 96°]", "Cr": "6 S (2 at 2.47 and 4 at 2.48 Å) [CrS₆ octahedron, angles 84 to 96°]", "S1": "1 Cr at 2.47 Å, 2 In at 2.61 Å and 3 Na (2 at 2.80 and 1 at 2.93 Å)", "S2": "2 Cr at 2.48 Å, 1 In at 2.62 Å and 3 Na (1 at 2.81 and 2 at 2.92 Å)"}, "shortest_distances_of_other_pairs_Å": {"Na–Na": 3.7, "In–In": 3.7, "Cr–Cr": 3.7, "In–Cr": 3.71, "Na–In": 3.91, "Na–Cr": 3.91}, "lowest_mixture_of_other_formulas": [{"formula": "NaCrS2", "space_group": "R-3m", "share_of_atoms": 0.5, "formation_energy_eV_per_atom": -1.269, "structure_is_from": "the Materials Project"}, {"formula": "NaInS2", "space_group": "R-3m", "share_of_atoms": 0.5, "formation_energy_eV_per_atom": -1.107, "structure_is_from": "the Materials Project"}], "energy_above_that_mixture_meV_per_atom": 26}, "notes_on_the_results": {"notes": ["Through its 6 S, Na1 shares edges with 6 Na, 4 In and 2 Cr, and corners with 6 Cr. Through its 6 S, Na2 shares edges with 6 Na, 2 In and 4 Cr, and corners with 6 In. Through its 6 S, In shares edges with 6 Na, 2 In and 4 Cr, and corners with 6 Na. Through its 6 S, Cr shares edges with 6 Na, 4 In and 2 Cr, and corners with 6 Na.", "The formation energy is relative to bcc Na, tetragonal In, antiferromagnetic bcc Cr and orthorhombic S₈.", "Without a U, the gap in r²SCAN of a compound with moments on an open d shell can be several times too narrow."]}, "run_times": {"relaxation_and_ground_state": ["The learned potential PET-OMat, first guess at the structure, which DFT may not use (8 atoms): 8 s on 4 vCPUs (AMD EPYC).", "r²SCAN single point, 16 runs: from 5 s (8 atoms, 36 k-points, spin-polarised, light settings) to 15 s (16 atoms, 24 k-points, spin-polarised, light settings) on 4 vCPUs (Intel Xeon), summing to 2.3 min.", "r²SCAN single point, 4 runs (spin-polarised): from 6 s (32 atoms, 16 k-points, light settings) to 13 s (16 atoms, 120 k-points) on 16 vCPUs (Intel Xeon), summing to 34 s.", "r²SCAN relaxation (8 atoms, 54 k-points, spin-polarised, 6 steps): 22 s on 4 vCPUs (Intel Xeon).", "r²SCAN single point with band energies, 2 runs (16 atoms, 120 k-points, spin-polarised): 12 s (bands at 49 k-points) and 52 s (bands at 86 k-points) on 16 vCPUs (Intel Xeon).", "Together these used 37 vCPU-minutes."]}}